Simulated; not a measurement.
{"formula": "Eu3Ge5", "space_group": "Cmcm", "property": "magnetic ground state among collinear orders", "method": {"name": "r²SCAN", "program": "dft", "known_error": "On compounds whose moments are Eu's in our tests, it told rightly whether a magnet has a net moment or is an antiferromagnet in 40 of 65, gave a net moment to 25 of the 51 antiferromagnets, and gave moments to all 6 that have no magnetic order. Its competing phases and elements may have used any of our builds. Put on one zero, their energies agreed within 0.13 meV per atom in nine of ten, but about one magnetic run in fifty ended in another state."}, "notes": ["The moments are spins alone, and a site's is that within a sphere whose radius is about 0.4 of its atom's shortest bond.", "A label such as Eu1 counts that element's sites, in the structure's order.", "The polarisation is averaged over about 0.1 eV.", "Eu's filled 4f levels lie too high, and can add states of one spin at the Fermi level, so the polarisation may be far too large.", "r²SCAN puts Eu's filled 4f levels too high, which narrows the gap of a compound of divalent Eu or closes it, and its volume can be 5% too small.", "r²SCAN can choose the wrong magnetic order in a metal."], "caution": "Some of these results are doubtful; see the notes after them.", "values": {"magnetic_order": "ferrimagnetic", "kind_of_order_is_decided_in_this_method": false, "net_moment_μB_per_formula_unit": 6.92, "magnetisation_T": 0.43, "site_moments_μB": {"Eu1": 6.74, "Eu2": [6.79, -6.79]}, "spin_polarisation_at_fermi_level_percent": 8, "list_of_orders": [{"order": "the ground state's order (spins opposed in half of the Eu1–Eu2 pairs at 3.94 Å, all of the Eu2–Eu2 pairs at 3.99 Å and all at 4.05 Å)", "energy_meV_per_magnetic_atom": -0.8}, {"order": "parallel spins", "energy_meV_per_magnetic_atom": 0}, {"order": "spins opposed in none of the Eu1–Eu2 pairs at 3.94 Å, all of the Eu2–Eu2 pairs at 3.99 Å and half at 4.05 Å", "energy_meV_per_magnetic_atom": 0.5}, {"order": "spins opposed in all of the Eu1–Eu2 pairs at 3.94 Å, all of the Eu2–Eu2 pairs at 3.99 Å and half at 4.05 Å", "energy_meV_per_magnetic_atom": 8.3}]}, "structure": {"cell": {"a": 9.686, "b": 7.912, "c": 9.726}, "sites": [["Eu", "4c", 0, 0.153, 0.25], ["Eu", "8e", 0.2941, 0, 0], ["Ge", "4c", 0, 0.5528, 0.25], ["Ge", "8f", 0, 0.1931, 0.5593], ["Ge", "8g", 0.1914, 0.7867, 0.25]], "relaxed_in": "r²SCAN", "starting_structure": "a calculated one from the Materials Project"}, "measured": ["The measured magnetic order is antiferromagnetic, by magnetic susceptibility (Budnyk et al., Journal of Solid State Chemistry, 2006).", "A real order can be non-collinear, or repeat over a longer distance than any of the few arrangements that are calculated."], "ground_state": {"method": "r²SCAN", "program": "dft", "energy_above_hull_meV_per_atom": 0}, "notes_on_the_results": {"notes": ["By their coarse meshes of k-points, the list's energies can be several meV off.", "Only estimates put some other structures of this formula higher, so one may still be lower. They rest partly on a stored DFT result in the DFT code's r²SCAN+rVV10, shifted by a fit to the scale of the DFT code's r²SCAN, and partly on a structure that a learned potential relaxed, and DFT didn't.", "The magnetic order is undecided, since the lowest states are too close to rank with confidence. One of them has opposed spins and no net moment, and the values are for another. Spins are opposed in half of the Eu1–Eu2 pairs at 3.94 Å and in all of the Eu2–Eu2 pairs at 3.99 Å.", "This is the lowest state found from 23 collinear starts. The list's distances and energies, per Eu, are from rougher runs with fewer k-points, on the structure relaxed from parallel spins. With the full k-points, and relaxed only where that promised a gain, this state lies 1.7 meV per Eu below parallel spins. Relaxing this order promised next to no gain, so its structure is the one to which the parallel start relaxed. The list leaves out further states, from +0.7 up."]}}